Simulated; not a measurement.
{"formula": "LaGe2", "space_group": "I4_1/amd", "property": "surface energy and work function", "of": {"face": "(0 0 1)", "termination": "Ge, with La at 1.27 Å beneath it as cut"}, "method": {"name": "r²SCAN on a slab", "program": "dft", "known_error": "In our r²SCAN tests, work functions were 0.2 eV too low on average and up to 0.7 (37 faces of 16 crystals), and five elements' mean surface energies within 21% of measurement; compounds' are untested."}, "notes": ["The surface stress is rough: in our test on one face of a metal, it went from 0.8 to 1.9 N/m with the mesh and the thickness.", "The cut breaks 21.4 La–Ge (3.39 Å) and 10.7 Ge–Ge (2.54 Å) bonds per nm², for the two new faces together.", "The slab is bare and stoichiometric. A learned potential (PET-OMat) chose its cut and starting positions, from which r²SCAN relaxed it. A reconstruction may have been missed, and no other thickness was tried."], "values": {"surface_energy_J_per_m2": 0.79, "work_function_eV": 4.24, "tensile_surface_stress_averaged_over_directions_N_per_m": -1.1, "outer_atoms_move_out_from_slab_middle_A": {"Ge": -0.35}}, "structure": {"origin_choice": 2, "cell": {"a": 4.322, "c": 15.504}, "sites": [["La", "4a", 0, 0.75, 0.125], ["Ge", "8e", 0, 0.25, 0.2932]], "relaxed_in": "r²SCAN", "starting_structure": "a calculated one from the Materials Project", "slab": {"atoms": 12, "thickness_A": 15.5, "surface_cell": {"a": 4.32, "b": 4.32, "gamma": 90.0}}}, "ground_state": {"method": "r²SCAN", "program": "dft", "energy_above_hull_meV_per_atom": 16, "magnetic_order": "none"}, "run_times": {"this_property": ["The learned potential PET-OMat, first guess at the structure, which DFT may not use (6 atoms): 10 s on 4 vCPUs (AMD EPYC).", "The learned potential PET-OMat, screening and relaxations of candidate slabs, 3 runs (at most 112 atoms): from 28 s (1 face) to 3.3 min (12 faces) on 16 vCPUs (AMD EPYC), summing to 4.5 min.", "r²SCAN relaxation in a fixed cell, 3 runs (cell with vacuum): from 14 s (12 atoms, 81 k-points, 5 steps) to 69 s (30 atoms, 36 k-points, 6 steps) on 16 vCPUs (AMD EPYC), summing to 2.1 min.", "r²SCAN single point, 3 runs (cell with vacuum): from 22 s (12 atoms, 169 k-points) to 85 s (30 atoms, 78 k-points) on 16 vCPUs (AMD EPYC), summing to 2.7 min.", "r²SCAN single point, 3 runs (6 atoms): from 47 s (1,521 k-points) to 84 s (1,690 k-points) on 4 vCPUs (AMD EPYC), summing to 3.4 min.", "Together these used 2.7 vCPU-hours.", "These runs were for 3 cuts of its faces together."]}}